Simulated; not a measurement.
{"formula": "CaAgF3", "space_group": "Pnma", "property": "phonon spectrum", "method": {"name": "harmonic phonons by finite displacements in r²SCAN", "program": "The DFT code for the forces and phonopy 4.13 for the interpolation, with our own scripts for the force constants and sums", "known_error": "In our tests of r²SCAN on insulators without moments, the highest optical frequency at Γ, without any longitudinal shift, was typically 1.3% from the measured one (91 crystals) and the entropy at 298 K 1.2% (62), with nine in ten within about 6 and 4%, but one soft polar mode was 30% too low."}, "notes": ["The force constants are from frozen waves at 8 distinct wavevectors, on a superlattice that is at least 11 Å across.", "The LO–TO splitting is from Born charges and ε∞ found by perturbation theory with r²SCAN.", "The optical frequencies at Γ are without the shift of the longitudinal modes.", "The sums over the modes are given whether or not the crystal survives to each temperature, and leave out anharmonicity and thermal expansion.", "An instability between the calculated wavevectors could be missed, as could a weak one to a uniform strain.", "The Debye temperature is that of a Debye spectrum with the same mean frequency, and can lie far from the usual one, which rests on the sound waves.", "The dispersion's lines are in the reciprocal axes of the conventional cell, and run from Γ up to the wave that doubles the primitive cell. A point with * is interpolated, which is least sure for the lowest branches, and can make a real mode imaginary. At ζ = 0 the longitudinal modes have their shift for that direction.", "Wavevectors q are in the reciprocal axes of the conventional cell.", "The remaining notes are on the crystal's structure and ground state.", "r²SCAN puts Cu's and Ag's filled d levels too high, so such a compound's gap is typically 1 to 2 eV too narrow, and can close."], "caution": "The crystal's structure or ground state is in some doubt; see the notes after the results.", "structure": {"cell": {"a": 6.073, "b": 8.446, "c": 5.868}, "sites": [["Ag", "4c", 0.0586, 0.25, 0.4802], ["Ca", "4a", 0, 0, 0], ["F", "4c", 0.437, 0.25, 0.6233], ["F", "8d", 0.1949, 0.5675, 0.6907]], "relaxed_in": "r²SCAN", "starting_structure": "a calculated one from the Alexandria database"}, "values": {"has_imaginary_modes": false, "highest_frequency_cm-1": 477, "optical_frequencies_at_gamma_cm-1": [35, 41, 52, 58, 58, 62, 64, 66, 66, 74, 81, 94, 95, 95, 96, 103, 103, 108, 118, 118, 120, 126, 132, 150, 158, 175, 187, 191, 199, 199, 204, 208, 216, 223, 231, 250, 251, 269, 271, 284, 291, 295, 302, 312, 326, 341, 344, 358, 360, 372, 374, 383, 383, 390, 393, 413, 416], "highest_longitudinal_frequency_at_gamma_cm-1": 477, "frequencies_at_zone_boundary_cm-1": {"q = (1/2, 0, 1/2)": [28, 28, 42, 42, 57, 57, 59, 59, 69, 69, 75, 75, 82, 82, 91, 91, 97, 97, 100, 100, 102, 102, 125, 125, 133, 133, 162, 162, 179, 179, 191, 191, 205, 205, 211, 211, 225, 225, 226, 226, 289, 289, 294, 294, 301, 301, 329, 329, 359, 359, 374, 374, 386, 386, 388, 388, 399, 399, 402, 402], "q = (0, 1/2, 0)": [32, 32, 39, 39, 42, 42, 58, 58, 66, 66, 74, 74, 78, 78, 82, 82, 104, 104, 114, 114, 118, 118, 124, 124, 139, 139, 161, 161, 189, 189, 191, 191, 204, 204, 225, 225, 226, 226, 239, 239, 267, 267, 281, 281, 298, 298, 326, 326, 343, 343, 348, 348, 382, 382, 391, 391, 418, 418, 429, 429], "q = (0, 0, 1/2)": [36, 36, 41, 41, 48, 48, 54, 54, 58, 58, 61, 61, 84, 84, 98, 98, 100, 100, 107, 107, 115, 115, 148, 148, 160, 160, 162, 162, 184, 184, 188, 188, 209, 209, 212, 212, 227, 227, 243, 243, 249, 249, 265, 265, 312, 312, 327, 327, 340, 340, 356, 356, 372, 372, 372, 372, 422, 422, 444, 444], "q = (1/2, 1/2, 0)": [37, 37, 37, 37, 54, 54, 54, 54, 64, 64, 64, 64, 86, 86, 86, 86, 110, 110, 110, 110, 152, 152, 152, 152, 168, 168, 168, 168, 181, 181, 181, 181, 218, 218, 218, 218, 234, 234, 234, 234, 248, 248, 248, 248, 299, 299, 299, 299, 354, 354, 354, 354, 376, 376, 376, 376, 439, 439, 439, 439], "q = (1/2, 0, 0)": [40, 40, 46, 46, 49, 49, 55, 55, 59, 59, 66, 66, 80, 80, 92, 92, 100, 100, 117, 117, 123, 123, 144, 144, 164, 164, 165, 165, 181, 181, 194, 194, 203, 203, 220, 220, 232, 232, 236, 236, 242, 242, 269, 269, 300, 300, 325, 325, 337, 337, 360, 360, 374, 374, 378, 378, 421, 421, 450, 450], "q = (0, 1/2, 1/2)": [43, 43, 44, 44, 46, 46, 49, 49, 61, 61, 67, 67, 76, 76, 91, 91, 105, 105, 110, 110, 141, 141, 152, 152, 163, 163, 166, 166, 181, 181, 186, 186, 207, 207, 225, 225, 235, 235, 237, 237, 242, 242, 250, 250, 305, 305, 308, 308, 354, 354, 358, 358, 372, 372, 372, 372, 433, 433, 439, 439], "q = (1/2, 1/2, 1/2)": [46, 46, 46, 46, 53, 53, 53, 53, 68, 68, 68, 68, 84, 84, 84, 84, 98, 98, 98, 98, 120, 120, 120, 120, 164, 164, 164, 164, 182, 182, 182, 182, 212, 212, 212, 212, 236, 236, 236, 236, 254, 254, 254, 254, 342, 342, 342, 342, 350, 350, 350, 350, 386, 386, 386, 386, 408, 408, 408, 408]}, "dispersion_cm-1": {"(ζ, 0, 0)": {"ζ = 0": [0, 0, 0, 35, 41, 57, 58, 58, 62, 64, 66, 66, 73, 81, 94, 95, 95, 96, 103, 103, 108, 119, 119, 120, 126, 132, 158, 162, 175, 187, 191, 199, 204, 205, 208, 223, 231, 250, 251, 260, 269, 271, 284, 291, 295, 305, 312, 326, 341, 344, 358, 360, 372, 374, 383, 390, 393, 413, 416, 477], "ζ = 1/4*": [27, 31, 45, 48, 50, 53, 54, 56, 59, 61, 69, 71, 74, 76, 87, 92, 98, 102, 105, 112, 117, 118, 122, 133, 134, 152, 164, 175, 177, 187, 190, 194, 200, 207, 209, 219, 228, 244, 248, 252, 267, 267, 270, 270, 294, 295, 317, 330, 349, 349, 356, 360, 361, 367, 386, 389, 405, 420, 425, 470], "ζ = 1/2": [40, 40, 46, 46, 49, 49, 55, 55, 59, 59, 66, 66, 80, 80, 92, 92, 100, 100, 117, 117, 123, 123, 144, 144, 164, 164, 165, 165, 181, 181, 194, 194, 203, 203, 220, 220, 232, 232, 236, 236, 242, 242, 269, 269, 300, 300, 325, 325, 337, 337, 360, 360, 374, 374, 378, 378, 421, 421, 450, 450]}, "(0, ζ, 0)": {"ζ = 0": [0, 0, 0, 41, 52, 58, 58, 62, 64, 66, 66, 72, 73, 81, 94, 95, 95, 100, 103, 103, 108, 118, 119, 120, 126, 137, 150, 158, 175, 187, 199, 199, 204, 208, 216, 223, 227, 231, 250, 251, 269, 271, 284, 295, 302, 308, 312, 326, 341, 344, 360, 372, 374, 381, 383, 390, 393, 413, 416, 449], "ζ = 1/4*": [17, 20, 41, 41, 43, 52, 57, 57, 61, 68, 71, 73, 77, 79, 87, 90, 103, 103, 108, 110, 117, 118, 120, 126, 126, 133, 147, 168, 173, 185, 199, 204, 206, 208, 212, 213, 232, 236, 247, 249, 254, 274, 285, 291, 294, 305, 314, 336, 340, 344, 345, 356, 381, 382, 390, 392, 404, 416, 418, 444], "ζ = 1/2": [32, 32, 39, 39, 42, 42, 58, 58, 66, 66, 74, 74, 78, 78, 82, 82, 104, 104, 114, 114, 118, 118, 124, 124, 139, 139, 161, 161, 189, 189, 191, 191, 204, 204, 225, 225, 226, 226, 239, 239, 267, 267, 281, 281, 298, 298, 326, 326, 343, 343, 348, 348, 382, 382, 391, 391, 418, 418, 429, 429]}, "(0, 0, ζ)": {"ζ = 0": [0, 0, 0, 35, 41, 52, 58, 58, 62, 64, 66, 66, 73, 81, 95, 95, 96, 103, 103, 107, 108, 118, 119, 120, 132, 134, 150, 158, 179, 187, 191, 199, 199, 204, 216, 223, 227, 231, 250, 251, 271, 284, 291, 295, 302, 305, 318, 326, 341, 344, 358, 360, 372, 374, 383, 383, 390, 413, 416, 471], "ζ = 1/4*": [23, 31, 37, 40, 51, 54, 54, 58, 60, 61, 61, 64, 72, 79, 90, 91, 101, 104, 106, 114, 116, 117, 129, 135, 137, 144, 157, 168, 176, 181, 182, 202, 202, 210, 213, 218, 226, 231, 251, 255, 261, 264, 273, 278, 290, 318, 324, 332, 351, 354, 354, 357, 358, 363, 380, 381, 410, 421, 423, 463], "ζ = 1/2": [36, 36, 41, 41, 48, 48, 54, 54, 58, 58, 61, 61, 84, 84, 98, 98, 100, 100, 107, 107, 115, 115, 148, 148, 160, 160, 162, 162, 184, 184, 188, 188, 209, 209, 212, 212, 227, 227, 243, 243, 249, 249, 265, 265, 312, 312, 327, 327, 340, 340, 356, 356, 372, 372, 372, 372, 422, 422, 444, 444]}}, "density_of_states": {"bin_width_cm-1": 25, "percent_of_modes": [0, 8, 12, 7, 8, 5, 6, 6, 7, 7, 5, 2, 4, 4, 7, 4, 4, 2, 1]}, "mean_frequency_cm-1": 200, "mean_frequency_by_element_cm-1": {"Ag": 77, "Ca": 238, "F": 228}, "debye_temperature_of_the_mean_frequency_K": 384, "widest_gap_cm-1": 0, "zero_point_energy_meV_per_atom": 37.2, "vibrational_free_energy_meV_per_atom": {"50 K": 36, "100 K": 32, "200 K": 13, "298 K": -17, "600 K": -148, "1000 K": -381}, "vibrational_entropy_J_per_K_mol_atoms": {"50 K": 4.8, "100 K": 12.2, "200 K": 24.2, "298 K": 32.8, "600 K": 49.4, "1000 K": 61.9}, "isochoric_heat_capacity_J_per_K_mol_atoms": {"50 K": 7.5, "100 K": 14.0, "200 K": 20.4, "298 K": 22.6, "600 K": 24.3, "1000 K": 24.7}, "isochoric_specific_heat_at_298_K_J_per_g_K": 0.551, "mean_on_site_force_constant_N_per_m": {"Ag": 53, "Ca": 162, "F": 74}, "rms_displacement_along_one_axis_at_298_K_Å": {"Ag": 0.146, "Ca": 0.106, "F": 0.165}, "rms_displacement_along_one_axis_at_0_K_Å": {"Ag": 0.051, "Ca": 0.05, "F": 0.076}, "rms_displacement_by_axis_at_298_K_Å": {"Ag": {"a": 0.13, "b": 0.164, "c": 0.143}, "Ca": {"a": 0.102, "b": 0.107, "c": 0.11}, "F": {"a": 0.158, "b": 0.175, "c": 0.16}}}, "ground_state": {"method": "r²SCAN", "program": "dft", "energy_above_hull_meV_per_atom": 69, "magnetic_order": "none"}, "notes_on_the_results": {"notes": ["The zone's boundary is listed only where a wave doubles the cell. The softest mode there has 64% of its kinetic energy on Ag and 29% on F, and moves the atoms mostly along b.", "The spectrum has no gap wider than 6 cm⁻¹.", "The remaining notes are on the crystal's structure and ground state.", "Only estimates put some other structures of this formula higher, so one may still be lower. They rest partly on a stored DFT result in the DFT code's r²SCAN+rVV10, shifted by a fit to the scale of the DFT code's r²SCAN, and partly on a structure that a learned potential relaxed, and DFT didn't."]}, "run_times": {"this_property": ["r²SCAN single point (20 atoms, 64 k-points): 28 s on 4 vCPUs (AMD EPYC).", "r²SCAN single point, 80 runs: from 10 s (20 atoms, 64 k-points) to 34 s (40 atoms, 32 k-points) on 16 vCPUs (AMD EPYC), summing to 32 min.", "r²SCAN DFPT permittivity and Born charges with their ground state (20 atoms, 72 k-points, further k-points of its own for the field's response): 34 s on 16 vCPUs (AMD EPYC).", "phonopy, phonon spectrum and thermal properties from given force constants (20 atoms): 5 s on 4 vCPUs (Intel Xeon).", "phonopy, phonon density of states from given force constants (20 atoms): 4 s on 4 vCPUs (Intel Xeon).", "phonopy, phonon dispersion from given force constants (20 atoms): 3 s on 4 vCPUs (Intel Xeon).", "Together these used 8.8 vCPU-hours."]}}